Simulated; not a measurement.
{"formula": "Ca2OTe", "space_group": "P4/nmm", "property": "refractive index and optical absorption", "method": {"name": "r²SCAN by independent particles, moved to HSE06's gap, without excitons, local fields, phonons or spin–orbit coupling", "program": "dft", "known_error": "In our tests on 54 crystals with direct gaps over 1.2 eV, it missed the refractive index measured below the gap by 3% on average, while Abbe numbers were about a quarter too high, and absorption near the edge was often only half the measured."}, "notes": ["If p, d or f levels of Te form a band edge, spin–orbit coupling mixes them, which can brighten a weak or forbidden transition, though not one that parity forbids, and can shrink the spread between polarisations.", "The onsets share the error of HSE06's gap. In our tests on 150 semiconductors to which it gave 1 to 4 eV, HSE06 missed the measured gap by 0.3 eV on average, and was up to about 1 eV too narrow in ionic ones.", "The remaining notes are on the crystal's structure and ground state.", "The gap in r²SCAN is typically 20 to 30% too narrow, by our tests.", "With spin–orbit coupling a gap in r²SCAN is usually too narrow, so it needn't be nearer the real one than the gap without."], "caution": "Some of these results are doubtful; see the notes after them.", "structure": {"origin_choice": 2, "cell": {"a": 4.505, "c": 9.035}, "sites": [["Ca", "2a", 0.75, 0.25, 0], ["Ca", "2c", 0.25, 0.25, 0.3246], ["O", "2c", 0.25, 0.25, 0.0776], ["Te", "2c", 0.25, 0.25, 0.6859]], "relaxed_in": "r²SCAN", "starting_structure": "a guess, made by putting other elements into another crystal's structure, and relaxing or resizing it with learned potentials"}, "values": {"refractive_index_at_long_wavelengths": 2.25, "electronic_permittivity": 5.06, "refractive_index_at_589_nm": 2.37, "refractive_index_at_589_nm_by_polarisation": {"across c": 2.41, "along c": 2.29}, "birefringence_at_long_wavelengths": 0.088, "birefringence_at_589_nm": 0.125, "abbe_number": 13, "onset_of_direct_absorption_at_1_per_μm_eV": 3.31, "onset_above_band_gap_eV": 0.54, "onset_of_direct_absorption_at_10_per_μm_eV": 3.79, "direct_absorption_at_589_nm_per_μm": 0, "efficiency_of_an_ideal_solar_cell_0.5_μm_thick_by_direct_absorption_percent": 2.5}, "ground_state": {"method": "r²SCAN", "program": "dft", "energy_above_hull_meV_per_atom": 26, "magnetic_order": "none"}, "notes_on_the_results": {"notes": ["Every transition is moved up by 0.48 eV, which makes the least direct gap 2.78 eV, as in HSE06. That is also its band gap, to within 0.02 eV.", "The transition across r²SCAN's least direct gap, at Γ, is forbidden or nearly so: its Kane energy 2|p|²/m is under 0.01 eV. The first transition at that point whose mean Kane energy is 1 eV or more lies 0.54 eV higher.", "Direct absorption that is under 1 per μm, but can still matter in a thick piece, begins at the least direct gap of 2.78 eV.", "Some polarisation reaches 1 per μm at 3.30 eV, and at 4.23 eV all of them do, a spread of 0.93 eV. By axis, it is first reached at 3.30 eV across c and 4.23 eV along c.", "Up to 10 eV, the mean ε₂, smoothed, has peaks of 8.6 at 5.7 eV and 9.5 at 6.4 eV.", "Sunlight (AM1.5G) offers 3.3 mA/cm² above the band gap of 2.77 eV, of which a film 500 nm thick on a mirror, with no reflection at its front, absorbs 1.1. With only the radiative loss of a perfect absorber with that gap, a film's efficiency would be 2.5%.", "Spin–orbit coupling, which is left out, narrows the least direct gap by 0.22 eV, and may move the onsets by as much. The Abbe number would be lower, with the edge so near to blue light."]}, "run_times": {"this_property": ["HSE06 single point with band energies (8 atoms, 75 k-points, bands at 2 k-points): 22 s on 16 vCPUs (AMD EPYC).", "r²SCAN single point with independent-particle optics, 2 runs (8 atoms, 100 k-points): 10 s (1 k-point for the optics, 35 empty bands) and 98 s (55 empty bands) on 4 vCPUs (AMD EPYC).", "Together these used 13 vCPU-minutes."]}}